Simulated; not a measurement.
{"material": "amorphous Al₅₃Y₄₇ oxide", "nominal_atomic_percent": {"Al": 21.2, "O": 60.0, "Y": 18.8}, "how_its_cells_were_made": "The learned potential PET-MAD-S 1.6 cooled 6 melts of about 100 atoms (starting temperature 3400 to 4000 K) at 75 to 87 K/ps, with its pressure corrected to DFT's, to 45% of their starting temperature, and then to 300 K in a few ps. VASP, in r²SCAN+rVV10 without spin, then relaxed each glass's atoms and volume at 0 K. Springs kept the hot anions from pairing. So fast a quench leaves more disorder than a real glass has, and the composition may really crystallise or unmix.", "cell": "Number 6 of 6. One cell's values scatter about the glass's.", "atoms_in_the_cell": {"Al": 21, "O": 60, "Y": 19}, "structure": {"method": "A learned potential's quench, last relaxed in r²SCAN+rVV10 by our DFT code.", "cubic_cell_side_angstrom": 10.855, "positions_angstrom": {"Al": [[6.49, 4.86, 9.31], [2.02, 5.81, 7.31], [3.5, 8.88, 0.29], [5.17, 0.43, 9.36], [10.42, 7.49, 8.28], [10.58, 6.36, 5.26], [7.88, 9.77, 0.73], [0.49, 3.74, 5.18], [6.59, 8.57, 6.24], [9.67, 2.27, 7.41], [2.84, 7.91, 5.5], [5.04, 5.82, 6.79], [8.55, 7.47, 2.67], [2.18, 10.58, 2.51], [1.48, 7.93, 3.45], [3.22, 5.7, 9.94], [1.58, 2.28, 1.02], [8.56, 5.95, 10.55], [8.72, 10.83, 5.44], [8.9, 5.09, 7.56], [4.47, 2.89, 0.47]], "O": [[9.06, 4.19, 10.82], [9.25, 7.08, 4.22], [3.52, 7.41, 9.64], [10.39, 10.69, 4.87], [8.15, 9.41, 6.29], [4.17, 4.64, 0.16], [1.72, 5.86, 0.09], [8.34, 1.3, 6.62], [1.32, 2.28, 10.11], [2.86, 9.43, 6.36], [9.59, 1.3, 8.89], [4.21, 1.78, 10.01], [9.21, 0.02, 0.29], [1.7, 9.11, 10.65], [2.43, 4.68, 8.6], [0.95, 6.59, 2.53], [7.9, 4.22, 6.44], [8.06, 0.34, 3.91], [4.97, 0.95, 7.65], [1.06, 7.6, 5.13], [0.09, 2.33, 6.17], [1.02, 0.75, 1.57], [6.83, 7.11, 2.97], [4.31, 9.79, 9.79], [6.75, 5.8, 10.82], [7.91, 5.81, 8.78], [7.34, 4.24, 3.13], [1.68, 3.59, 3.93], [7.71, 8.59, 10.31], [0.99, 5.15, 6.1], [9.14, 6.36, 1.4], [10.14, 6.56, 9.79], [6.58, 10.42, 1.74], [4.75, 7.73, 0.98], [0.9, 9.3, 2.6], [9.7, 6.55, 6.89], [3.22, 8.02, 3.81], [9.0, 8.97, 1.95], [10.0, 3.87, 8.13], [9.99, 4.7, 4.5], [1.27, 7.23, 7.98], [10.26, 9.19, 8.68], [0.59, 3.69, 1.34], [6.76, 3.2, 8.95], [1.69, 0.29, 8.2], [4.98, 4.2, 6.18], [5.6, 9.33, 5.0], [3.44, 6.59, 6.52], [3.17, 2.65, 1.64], [3.56, 9.96, 1.69], [6.85, 0.41, 9.77], [6.1, 2.84, 1.05], [6.29, 6.81, 6.06], [8.85, 2.08, 1.95], [5.52, 1.81, 4.72], [4.2, 4.91, 3.2], [6.2, 8.92, 7.91], [2.67, 0.31, 4.09], [2.9, 1.97, 6.2], [5.17, 5.72, 8.55]], "Y": [[0.28, 0.16, 9.98], [0.3, 7.59, 0.7], [6.82, 1.71, 2.87], [2.32, 4.92, 2.15], [3.77, 3.22, 4.55], [2.84, 2.21, 8.34], [5.83, 5.36, 1.89], [2.5, 9.03, 8.49], [6.43, 2.59, 6.81], [4.39, 0.13, 5.65], [8.05, 2.1, 10.57], [9.46, 4.13, 2.26], [5.78, 7.74, 9.7], [7.65, 5.59, 4.77], [0.31, 4.33, 10.01], [9.86, 0.06, 2.64], [1.3, 0.41, 5.88], [8.17, 10.03, 8.51], [5.29, 8.88, 2.79]]}}, "density": {"method": "The volume that VASP's r²SCAN+rVV10 gave after the learned potential's quench.", "known_error": "It was 4% from the measured density (root mean square) in 45 oxide glasses and dense films.", "g_per_cm3": 4.17}, "thermal_conductivity": {"method": "Calculated by the harmonic theory of Allen and Feldman, in r²SCAN+rVV10 without spin, by our plane-wave PAW DFT code. That relaxed the cell's atoms again at its volume, to 0.003 eV/Å, and found its force constants by perturbation theory, at 500 eV and Γ. They were interpolated to 4×4×4 wavevectors, with the long-ranged forces of the Born charges. A mode's diffusivity sums its couplings to the others by the heat flux, and we gave that sum's delta function a Gaussian's standard deviation of 1.2 meV, which is four spacings of the lower half of the modes. The modes have Bose–Einstein statistics, and the structure is frozen at every temperature. Anharmonicity, the long free paths of sound waves, any electrons' heat and a film's interfaces are left out.", "known_error": "It usually reads low, and it failed its check on films. For about 55 bulk oxide glasses at room temperature, it gave a median 0.8 of the measured value, and 0.65 to 1.1 for eight in ten. About a quarter of those were measured as diffusivities, which we multiplied by our own heat capacities. For 19 oxide and nitride films the median was 0.8 too, but that range was 0.5 to 1.6, and it predicted the changes between one laboratory's films no better than assuming none. In–Zn and In–Ga–Zn oxides read 0.45 to 0.75, and no oxide of Hf or Zr could be checked. Other temperatures are nearly unchecked, and the cold values can be much lower still, as Si₃N₄'s was at 100 K.", "at_300_k_w_per_m_k": 0.975, "along_x_y_and_z_at_300_k_w_per_m_k": [0.938, 0.956, 1.03], "by_temperature_w_per_m_k": {"100 K": 0.457, "150 K": 0.657, "200 K": 0.8, "250 K": 0.902, "300 K": 0.975, "400 K": 1.07, "500 K": 1.12, "600 K": 1.15}}, "dielectric_response": {"method": "Perturbation theory in r²SCAN+rVV10 by our DFT code, on a shifted 2×2×2 mesh, with the ions' part from the harmonic modes at Γ. One soft mode can dominate that part in a cell.", "known_error": "These weren't themselves checked against measurements. In 356 oxide cells both constants were a median 2% above those of a method in VASP, whose static constant erred by about 25% against measured oxides. That one was 1.6 to 1.8 times too high for five of nine films with much La or Zr, and only 0.4 to 0.6 of the four highest measured constants, those of Nb₂O₅, SrTa₂O₆, LaLuO₃ and a bismuth borate.", "electronic_dielectric_constant": 3.32, "static_dielectric_constant": 13.1, "mean_born_charges_e": {"Al": 2.7, "O": -2.1, "Y": 3.64}}, "run_times": ["r²SCAN+rVV10 relaxation, perturbation theory with a field and Allen–Feldman sums in our DFT code (100 atoms): 636 s on 16 vCPUs (AMD EPYC)."]}